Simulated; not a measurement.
{"formula": "BiMg2VO6", "space_group": "Pnma", "property": "the electronic and static permittivities, Born charges and optical vibrations at Γ", "method": {"name": "the dielectric response, starting from the crystal as relaxed in revPBE", "program": "our DFT code", "run_in": "revPBE", "as_run": ["Our DFT code calculated the response to a field and the vibrations at Γ by perturbation theory in revPBE, for the relaxed crystal."], "by_quantity": ["birefringence: revPBE, of the electrons alone, at long wavelengths; in size", "refractive index: revPBE, of the electrons alone, at long wavelengths"], "in_general": "Perturbation theory gives the electronic permittivity and, except in most magnets, the Born charges. Where it can't take the ground state's functional, another stands in. Harmonic vibrations give the ions' part. Against measurements, r²SCAN's electronic permittivity was typically 5% off (HSE06's 2%), at worst 31% high or 66% low, and the top frequency 3%. Across 120 crystals, r²SCAN's static permittivity was typically 4% off below 20, and 21% above. Our DFT code gives the electrons' response and force constants. A repeat uses VASP. Our own scripts take slopes where runs give only forces or Berry phases, impose symmetry and sum rules, find the modes, and apply Gonze and Lee's formulas."}, "notes": ["Our DFT code calculated the response to a field and the vibrations at Γ by perturbation theory in revPBE, for the relaxed crystal."], "values": {"electronic_permittivity": 3.85, "static_permittivity": 12.8, "refractive_index": 1.963, "birefringence": 0.18, "lowest_optical_vibration_at_Γ_in_cm⁻¹": 32, "highest_vibration_at_Γ_without_the_longitudinal_shift_in_cm⁻¹": 934, "highest_vibration_at_Γ_with_the_longitudinal_shift_in_cm⁻¹": 934}, "structure": {"cell": {"a": 12.655, "b": 5.55, "c": 8.075}, "sites": [["Bi", "4c", 0.0884, 0.25, 0.0102], ["Mg", "4c", 0.4047, 0.25, 0.1874], ["Mg", "4c", 0.412, 0.25, 0.8016], ["V", "4c", 0.1993, 0.25, 0.4838], ["O", "4c", 0.2628, 0.25, 0.2988], ["O", "4c", 0.2897, 0.25, 0.6398], ["O", "8d", 0.0059, 0.5017, 0.8289], ["O", "8d", 0.1196, 0.5083, 0.4937]], "relaxed_in": "revPBE", "starting_structure": "a calculated one from the Materials Project"}, "notes_on_the_results": {"notes": ["Electronic permittivity ε∞, with the ions held: 3.64 along a, 4.32 along b and 3.60 along c, with a mean of 3.85. Well below the gap and above the vibrations, the mean gives a refractive index of 1.963, and the birefringence is 0.180.", "Born charges in e, as means over directions, with their range over an element's sites: Bi +3.30, Mg +2.40, V +3.27, O −2.03 to −1.64.", "Static permittivity, with the ions free and the cell held: 8.08 along a, 19.6 along b and 10.6 along c, with a mean of 12.8. Of the 8.91 that the ions add to the mean, 2.46 comes from the vibration at 59 cm⁻¹ (kinetic energy 39% Bi, 37% O and 19% V), 0.98 from that at 283 cm⁻¹ (86% O and 11% Mg) and 0.77 from that at 378 cm⁻¹ (75% O and 21% Mg). The polar vibrations' mean frequency, weighted by what each adds and taken over inverse squares, is 93 cm⁻¹.", "Optical vibrations at Γ, without the longitudinal shift, run from 32 to 934 cm⁻¹, and number 117. The lowest one's kinetic energy is 85% Bi, and the highest one's 79% O and 19% V. With the field that a long polar wave brings, the polar vibrations reach 929 cm⁻¹ at most, so the highest frequency is still the 934 of one that isn't polar."]}, "run_times": {"this_calculation": ["Our DFT code, revPBE DFPT Γ-point phonons, permittivity and Born charges with their ground state (40 atoms, 16 k-points, further k-points of its own for the field's response): 1.9 min on 16 vCPUs (AMD EPYC).", "Our DFT code, revPBE DFPT Γ-point phonons with their ground state (40 atoms, 105 k-points): 3.8 min on 16 vCPUs (AMD EPYC).", "Together these used 90 vCPU-minutes."]}}